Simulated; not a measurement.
{"formula": "C24H18N4O6PdS2", "space_group": "P-1", "property": "Bader charges", "method": {"name": "r²SCAN+rVV10, with Bader's analysis of the density", "program": "our DFT code", "known_error": "In our tests on over 100 crystals, our DFT code's and VASP's mean charges of an element differed by 0.01 e in the median, and by about 0.3 e at most, in perchlorates, where our DFT code's match a calculation with all the electrons."}, "notes": ["Sites are numbered by element in the order of the structure's list, and are given only where an element's atoms differ by 0.05 e or more.", "A Bader charge is not an oxidation state: in a salt it's usually smaller, and in an alloy it also counts how the atoms share the space.", "Our own script averages the atoms' charges, and gives any maximum of the density on a bond between two like atoms of a non-metal or metalloid to those atoms.", "The remaining notes are on the crystal's structure and ground state.", "In a crystal of molecules, the gap in r²SCAN+rVV10 was typically 35 to 45% narrower than by G₀W₀ in our tests."], "structure": {"cell": {"a": 8.027, "b": 8.139, "c": 9.792, "alpha": 89.77, "beta": 74.79, "gamma": 73.15}, "sites": [["N", "2i", 0.1297, 0.7888, 0.0806], ["N", "2i", 0.2102, 0.9469, 0.823], ["H", "2i", 0.0737, 0.3221, 0.9093], ["H", "2i", 0.0713, 0.1932, 0.5406], ["H", "2i", 0.0857, 0.4067, 0.1818], ["H", "2i", 0.1873, 0.3859, 0.6618], ["H", "2i", 0.271, 0.0039, 0.3286], ["H", "2i", 0.3447, 0.8842, 0.0747], ["H", "2i", 0.3873, 0.3808, 0.2223], ["H", "2i", 0.4977, 0.6088, 0.4266], ["H", "2i", 0.482, 0.3732, 0.8328], ["Pd", "1a", 0, 0, 0], ["C", "2i", 0.0578, 0.6587, 0.1092], ["C", "2i", 0.1475, 0.5095, 0.1601], ["C", "2i", 0.2095, 0.1958, 0.5005], ["C", "2i", 0.2744, 0.3035, 0.5689], ["C", "2i", 0.2916, 0.7765, 0.1011], ["C", "2i", 0.3144, 0.4962, 0.1828], ["C", "2i", 0.3212, 0.089, 0.3804], ["C", "2i", 0.3627, 0.9981, 0.8014], ["C", "2i", 0.3873, 0.6318, 0.1532], ["C", "2i", 0.442, 0.7932, 0.6029], ["C", "2i", 0.4518, 0.3091, 0.5188], ["C", "2i", 0.497, 0.0962, 0.3285], ["O", "2i", 0.0885, 0.8598, 0.6287], ["O", "2i", 0.2301, 0.6363, 0.7667], ["O", "2i", 0.3802, 0.1056, 0.8795], ["S", "2i", 0.224, 0.7986, 0.7037]], "relaxed_in": "r²SCAN+rVV10", "starting_structure": "a measured one from the Crystallography Open Database"}, "values": {"mean_charges_e": {"N": -1.35, "H": 0.1, "Pd": 0.85, "C": 0.18, "O": -1.33, "S": 3.15}, "charges_of_unlike_sites_e": {"N1": -1.27, "N2": -1.43, "H1": 0.12, "H2": 0.1, "H3": 0.11, "H4": 0.09, "H5": 0.1, "H6": 0.14, "H7": 0.08, "H8": 0.08, "H9": 0.12, "C1": 0.5, "C2": -0.01, "C3": -0.01, "C4": -0.02, "C5": 0.5, "C6": -0.02, "C7": 0.0, "C8": 1.51, "C9": 0.0, "C10": -0.24, "C11": 0.0, "C12": -0.03, "O1": -1.37, "O2": -1.38, "O3": -1.23}, "mean_basin_volumes_Å3": {"N": 12.0, "H": 6.3, "Pd": 19.4, "C": 10.6, "O": 19.4, "S": 5.7}}, "ground_state": {"method": "r²SCAN+rVV10", "program": "our DFT code", "energy_above_hull_meV_per_atom": 277, "magnetic_order": "none"}, "notes_on_the_results": {"notes": ["The basins leave out 5% of the cell, where the density is under 0.001 electrons per bohr³."]}, "run_times": {"this_property": ["Our DFT code, r²SCAN+rVV10 single point with Bader charges (55 atoms, 75 k-points): 67 s on 16 vCPUs (Intel Xeon)."]}}